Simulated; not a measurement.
{"formula": "VBO3", "space_group": "R-3c", "property": "an insulator's band gap by Slater's half-occupation idea, a semilocal stand-in for GW", "method": {"name": "the DFT-1/2 method, starting from the crystal as relaxed in r²SCAN+U (U = 1 eV on V)", "program": "VASP 6.6.1; Quantum ESPRESSO 7.5 for the free atoms' tabulated potentials", "in_general": "Ferreira, Marques and Teles's method (2008) adds to PBEsol the change in an atom's potential on losing half an electron, cut off to give the widest gap. It is self-consistent, without spin–orbit coupling. Against Tran and Blaha's measured gaps (2017), ours average 0.3 eV too wide for 32 semiconductors (at worst 1.0), and too narrow for five wide-gap oxides (0.5), seven wide-gap halides (1.0), and copper(I) oxide and halides (0.9). Quantum ESPRESSO's atomic code gives that change in the potential, and VASP the levels. Our own scripts trim the change, add it to the PAW data, choose the shells and radii, and find the band edges.", "caveats": ["The method is poor for magnets. In our tests the gaps of Fe₂O₃, MnO and NiO lay 0.6, 1.6 and 3.3 eV under the measured ones, Cr₂O₃'s wasn't widened, and CoO's and EuO's stayed closed. Both spins have the same correction here, but Doumont, Tran and Blaha (2019) did little better on the first five with one that depends on the spin. It can also err the other way: ferromagnetic GdN got a least direct gap of 1.9 eV, for a measured optical gap of 0.9 (Trodahl et al., 2007)."]}, "notes": ["The method is poor for magnets. In our tests the gaps of Fe₂O₃, MnO and NiO lay 0.6, 1.6 and 3.3 eV under the measured ones, Cr₂O₃'s wasn't widened, and CoO's and EuO's stayed closed. Both spins have the same correction here, but Doumont, Tran and Blaha (2019) did little better on the first five with one that depends on the spin. It can also err the other way: ferromagnetic GdN got a least direct gap of 1.9 eV, for a measured optical gap of 0.9 (Trodahl et al., 2007)."], "structure": {"cell": {"a": 4.628, "c": 14.55}, "sites": [["V", "6b", 0, 0, 0], ["B", "6a", 0, 0, 0.25], ["O", "18e", 0.2976, 0, 0.25]], "relaxed_in": "r²SCAN+U (U = 1 eV on V)", "starting_structure": "a measured one from the Crystallography Open Database"}, "values": {"band_gap_in_PBEsol-1/2_in_eV": null, "excess_of_the_least_direct_gap_over_the_band_gap_in_PBEsol-1/2_in_eV": null}, "notes_on_the_results": {"notes": ["Band gap in PBEsol-1/2, by VASP, on the structure and in the magnetic order that r²SCAN+U gave: not settled, since it ended without a gap, and its open shell may be in other orbitals than the ground state's: it began from free atoms.", "Moments within atomic spheres in PBEsol-1/2: V 1.71 μB (r²SCAN+U has 1.61)."]}, "run_times": {"this_calculation": ["VASP, PBEsol-1/2 ground state and band-edge search, with the coarser runs that choose the correction (10 atoms, 100 k-points, spin-polarised): 15 min on 16 vCPUs (AMD EPYC)."]}}